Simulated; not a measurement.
{"formula": "C7H10N2O6", "space_group": "P2_1", "property": "relaxed structure and formation energy", "method": {"name": "r²SCAN+rVV10", "program": "dft", "known_error": "On molecular and organic crystals with hydrogen in our tests, none with a Hubbard U, it put 14 formation energies 0.1 eV per atom below their measured enthalpies, and made volumes 5% too small, on average. Its competing phases and elements may have used any of our builds. Put on one zero, their energies agreed within 0.13 meV per atom in nine of ten, but about one magnetic run in fifty ended in another state."}, "notes": ["The hull is built from a list of measured and predicted phases of these elements, in the same method. Most of those were relaxed by a learned potential and then loosely by DFT, which in a few left the potential's cell as it was.", "The formation energy leaves out zero-point energy, which matters with so much hydrogen, and in our tests those of compounds rich in N–H bonds lay 0.06 to 0.19 eV per atom below their measured enthalpies.", "The cohesive energy is relative to free atoms, and not to free molecules.", "An organic compound can lie far above the hull and still keep, since its bonds change only over high barriers.", "The groups are judged by their atoms' distances, and leave out bonds to metals.", "A label such as C1 counts that element's sites, in the structure's order.", "The formation energy is relative to graphite, H₂ molecules, O₂ molecules and N₂ molecules.", "Our list of phases has no other structure of this formula, so none was compared.", "In a crystal of molecules, the gap in r²SCAN+rVV10 was typically 35 to 45% narrower than by G₀W₀ in our tests."], "structure": {"cell": {"a": 7.554, "b": 6.656, "c": 8.882, "beta": 102.47}, "sites": [["C", "2a", 0.0229, 0, 0.2094], ["C", "2a", 0.0697, 0.3015, 0.7632], ["C", "2a", 0.2009, 0.9551, 0.161], ["C", "2a", 0.2492, 0.3492, 0.7209], ["C", "2a", 0.317, 0.8628, 0.673], ["C", "2a", 0.4108, 0.4808, 0.33], ["C", "2a", 0.4319, 0.4846, 0.1818], ["H", "2a", 0.0201, 0.1749, 0.561], ["H", "2a", 0.0644, 0.5794, 0.887], ["H", "2a", 0.0962, 0.2169, 0.8719], ["H", "2a", 0.1744, 0.1603, 0.3711], ["H", "2a", 0.1811, 0.8044, 0.6376], ["H", "2a", 0.2976, 0.5247, 0.378], ["H", "2a", 0.3374, 0.8947, 0.9111], ["H", "2a", 0.3427, 0.5346, 0.0776], ["H", "2a", 0.4019, 0.8962, 0.4649], ["H", "2a", 0.489, 0.4585, 0.7951], ["O", "2a", 0.0485, 0.1184, 0.3445], ["O", "2a", 0.0419, 0.6894, 0.3541], ["O", "2a", 0.1913, 0.881, 0.0307], ["O", "2a", 0.2744, 0.3149, 0.5921], ["O", "2a", 0.3451, -0.0008, 0.2585], ["O", "2a", 0.3688, 0.4312, 0.8327], ["N", "2a", 0.3981, 0.9104, 0.817], ["N", "2a", 0.4319, 0.9028, 0.5827]], "relaxed_in": "r²SCAN+rVV10", "before_relaxation": {"source": "a measured one from the Crystallography Open Database", "space_group": "P2_1", "cell": {"a": 7.577, "b": 6.894, "c": 8.927, "beta": 102.17}, "sites": [["C", "2a", 0.0229, 0, 0.2102], ["C", "2a", 0.0694, 0.3093, 0.762], ["C", "2a", 0.2017, 0.9563, 0.1632], ["C", "2a", 0.2486, 0.3536, 0.7168], ["C", "2a", 0.3193, 0.8669, 0.6751], ["C", "2a", 0.4088, 0.481, 0.3245], ["C", "2a", 0.4334, 0.4852, 0.1788], ["H", "2a", 0.003, 0.1917, 0.5695], ["H", "2a", 0.0576, 0.5703, 0.876], ["H", "2a", 0.0936, 0.2319, 0.8589], ["H", "2a", 0.155, 0.1483, 0.369], ["H", "2a", 0.2015, 0.8149, 0.6415], ["H", "2a", 0.3044, 0.522, 0.3589], ["H", "2a", 0.3466, 0.8999, 0.8982], ["H", "2a", 0.3493, 0.5295, 0.0911], ["H", "2a", 0.4162, 0.8865, 0.4873], ["H", "2a", 0.487, 0.4643, 0.791], ["O", "2a", 0.0453, 0.117, 0.3438], ["O", "2a", 0.0447, 0.7008, 0.354], ["O", "2a", 0.1934, 0.8815, 0.0353], ["O", "2a", 0.2742, 0.3115, 0.5908], ["O", "2a", 0.3444, 0.0009, 0.2603], ["O", "2a", 0.3655, 0.4394, 0.8252], ["N", "2a", 0.3963, 0.9131, 0.8181], ["N", "2a", 0.4356, 0.9058, 0.5869]]}}, "values": {"formation_energy_eV_per_atom": -0.583, "energy_above_hull_meV_per_atom": 189, "cohesive_energy_eV_per_atom": 4.74, "band_gap_eV": 5.02, "gap_is_direct": true, "least_direct_gap_eV": 5.02, "density_g_per_cm3": 1.66, "volume_Å3_per_atom": 8.72, "magnetic_order": "none", "covalent_groups_of_non_metals_per_formula_unit": {"C4H5O6": 1, "C3H5N2": 1}, "dimensions_of_bonding": 0, "is_polar": true, "nearest_neighbours_Å": {"H–O": 0.97, "H–N": 1.02, "C–H": 1.07, "C–O": 1.22}, "neighbours": {"C1 and C2": "1 H at 1.10 Å, 1 O at 1.41 Å and 2 C at 1.52 to 1.54 Å", "C3 and C4": "2 O at 1.22 to 1.31 Å (125 to 126° apart) and 1 C at 1.52 to 1.53 Å", "C5": "1 H at 1.08 Å and 2 N at 1.33 Å (N–C–N 108°)", "C6 and C7": "1 H at 1.07 to 1.08 Å, 1 C at 1.36 Å and 1 N at 1.37 Å (C–C–N 107°)", "H1 and H4": "1 O at 0.97 Å, facing 1 O at 2.02 to 2.09 Å (O–H···O 114 to 158°)", "H2, H3, H5, H6 and H8": "1 C at 1.07 to 1.10 Å", "H7": "1 N at 1.04 Å, facing 1 O at 1.69 Å (N–H···O 166°)", "H9": "1 N at 1.02 Å, facing 1 O at 1.92 Å (N–H···O 157°)", "H10": "1 O at 1.05 Å, facing 1 O at 1.46 Å (O–H···O 179°)", "O1, O2 and O6": "1 H at 0.97 to 1.05 Å and 1 C at 1.31 to 1.41 Å", "O3, O4 and O5": "1 C at 1.22 to 1.27 Å", "N1 and N2": "1 H at 1.02 to 1.04 Å and 2 C at 1.33 to 1.37 Å (C–N–C 109°)"}, "lowest_mixture_of_other_formulas": [{"formula": "NH4HCO3", "space_group": "Pccn", "share_of_atoms": 0.8, "formation_energy_eV_per_atom": -0.965, "structure_is_from": "the Materials Project"}, {"formula": "C", "share_of_atoms": 0.2}], "energy_above_that_mixture_meV_per_atom": 189}, "measured": ["Measured at an unlisted temperature: a = 7.577 Å, b = 6.894 Å, c = 8.927 Å and β = 102.17° (Ji et al., CrystEngComm, 2013; COD 7209290). The relaxed volume is 4.3% smaller. In the measured cell, the relaxed fractional coordinates put every atom but H within 0.08 Å of its measured place, and every H within 0.23 Å. A measured place of H is often rough, above all where it was found with X-rays, which hardly see H and put it too near the atom that it is bonded to."], "notes_on_the_results": {"notes": ["DFT reaches this structure both by itself and after a learned potential has taken the relaxation's first steps. No distortion of lower symmetry was looked for, except any that an order of spins or orbitals brings, so the crystal may be unstable against one.", "The strongest bonds, judged by their lengths, form separate C₄H₅O₆ and C₃H₅N₂ groups, and the shortest contact between those is H–O at 1.46 Å. That joins two of one kind of part, and not parts of different kinds. Between atoms other than H it is O–O at 2.51 Å.", "No moments survive from a start with parallel spins.", "The band gap is direct, at Γ. The valence bands are as high at the zone-boundary point k = (0, 0, 0.5), to within 0.01 eV. Here k is in the reciprocal axes of the conventional cell."]}, "run_times": {"relaxation_and_ground_state": ["The learned potential PET-MAD, first guess at the structure, which DFT may not use (50 atoms): 26 s on 4 vCPUs (Intel Xeon).", "r²SCAN+rVV10 single point, 2 runs (50 atoms, 24 k-points, spin-polarised): 26 to 27 s each on 16 vCPUs (Intel Xeon).", "r²SCAN+rVV10 relaxation, 4 runs (50 atoms): from 14 s (24 k-points, 2 steps) to 88 s (24 k-points, 16 steps) on 16 vCPUs (Intel Xeon), summing to 3.0 min.", "r²SCAN+rVV10 single point with band energies, 2 runs (50 atoms, 24 k-points): 16 s (bands at 21 k-points) and 19 s (bands at 74 k-points) on 16 vCPUs.", "Together these used 74 vCPU-minutes."]}}